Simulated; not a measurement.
{"formula": "Ag2InGaO4", "space_group": "P-3m1", "property": "point defect", "of": {"defect": "Sn on In's site"}, "method": {"name": "r²SCAN supercell at one k-point, searched from several starting structures in PBEsol, corrected for its size, and set against HSE06's band edges", "program": "VASP 6.6.1, with our DFT code for the band edges and the permittivity, and pydefect 0.10.1 for the correction", "known_error": "Twenty donors' levels were 0.15 eV from measured ones on average, but the seven deeper than 0.1 eV were 0.4 off and the worst 1.4; formation energies were 0.5 eV off for Schottky and Frenkel pairs, nearly all in halides, and a like calculation of neutral oxygen vacancies was 0.8 eV off."}, "notes": ["Charges from +1 to −1 were calculated, in a supercell of 96 atoms whose images lie 10.8 Å apart. There, at one mean-value k-point, away from Γ, VASP relaxed nine defect structures with PBEsol, and then, with r²SCAN, the best at each charge that the defect held. A relaxation stops, often at its first step in the second functional, once it is predicted to gain under 4 meV more in the first or 8 meV in the second, and that gain is counted. One that runs out of steps may have up to 50 meV left. The size correction (after Kumagai and Oba) uses a static permittivity of 7.8 to 11.2 by axis.", "Only the nearest neighbours are listed, so longer bonds may be left out.", "The remaining notes are on the crystal's structure and ground state.", "r²SCAN puts Cu's and Ag's filled d levels too high, so such a compound's gap is typically 0.8 to 1.5 eV too narrow, and can close."], "caution": "Some of these results are doubtful; see the notes after them.", "structure": {"cell": {"a": 3.129, "c": 12.581}, "sites": [["Ag", "2d", "1/3", "2/3", 0.2575], ["In", "1a", 0, 0, 0], ["Ga", "1b", 0, 0, 0.5], ["O", "2d", "1/3", "2/3", 0.0915], ["O", "2d", "1/3", "2/3", 0.4242]], "relaxed_in": "r²SCAN", "starting_structure": "a calculated one from the Open Quantum Materials Database"}, "values": {"host_band_gap_eV": 1.75, "stable_charges": [1, 0], "transition_levels": [{"charges": "+1/0", "above_valence_band_eV": 1.7, "below_conduction_band_eV": 0.05, "kind": "shallow donor"}], "formation_energy_with_fermi_level_at_valence_band_top_eV": {"+1": -0.97, "0": 0.74}, "formation_energy_with_fermi_level_in_mid_gap_eV": -0.09, "growth_for_these_energies": {"chemical_potentials_from_elements_at_0_K_eV": {"Sn": -4.23, "In": -3.59}, "in_equilibrium_with": ["the phases into which the crystal would decompose, in its place", "elemental Ag", "solid AgInO₂ from the Materials Project", "solid In₂O₃ from the Materials Project", "solid SnO₂ from the Materials Project"]}}, "ground_state": {"method": "r²SCAN", "program": "our DFT code", "energy_above_hull_meV_per_atom": 49, "magnetic_order": "none"}, "notes_on_the_results": {"notes": ["Aligned by the mean electrostatic potential, HSE06's valence-band top lies 0.67 eV below r²SCAN's, and its conduction-band bottom 0.24 eV above r²SCAN's, whose gap is 0.84 eV with the supercell's settings. Unless it is said below, a deep level stays put while those edges move, so its depth changes by that edge's shift.", "The level (+1/0) is shallow: no deeper state of its electron was found by a search that began in PBEsol, and a hydrogen-like model with a calculated band mass of 0.33 free-electron masses binds it by roughly 0.046 eV.", "At a charge of +1, it has 6 O at 2.06 Å, where In had 6 O at 2.14 Å.", "By these energies the crystal can't form from O₂ at 1000 K and 1 bar (−1.10 eV for O), so, of the growths that its competing phases allow, the one that needs the least of that gas is taken, whether or not it is the best. These energies put the crystal 49 meV per atom above its competing phases of other formulas, so it is taken as level with them, which narrows the chemical potentials' range or fixes them.", "At a charge of −1 the extra electrons spread widely from each of the search's usual starting structures that settled in PBEsol, whose conduction band lies too low. So three distorted starting structures were relaxed again at a k-point where that band lies 0.97 eV higher. None gave a settled structure with those electrons localised in the gap. A DX centre isn't ruled out.", "With the Fermi level less than 0.97 eV above the valence-band top its energy is below zero, so it would form until it had pushed the Fermi level back."]}, "run_times": {"this_property": ["Our DFT code, r²SCAN single point (8 atoms, 144 k-points): 5 s on 4 vCPUs (Intel Xeon 6975P-C).", "Our DFT code, HSE06 single point with band energies (8 atoms, 225 k-points, bands at 2 k-points): 49 s on 16 vCPUs (AMD EPYC).", "Our DFT code, r²SCAN single point with band energies (8 atoms, 225 k-points, bands at 4 k-points): 5 s on 4 vCPUs (Intel Xeon).", "Our DFT code, r²SCAN DFPT Γ-point phonons, permittivity and Born charges with their ground state (8 atoms, 225 k-points, further k-points of its own for the field's response): 2.6 min on 4 vCPUs (Intel Xeon Platinum 8488C).", "pydefect, finite-size charge corrections, 8 runs: 2 to 4 s each on 4 vCPUs, summing to 21 s.", "Its runs, timed or not, include those on the perfect crystal, and any on an element, but not those behind its hull of competing phases."]}}